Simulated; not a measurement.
{"formula": "LaGaO3", "space_group": "Pnma", "property": "the elastic constants, and the bulk, shear and Young's moduli, in HSE06", "method": {"name": "small strains in HSE06, starting from the crystal as relaxed in HSE06", "program": "dft", "run_in": "HSE06", "as_run": ["The DFT code strained the relaxed crystal in HSE06. Its stresses are corrected for a coarse k-mesh by runs of r²SCAN."], "in_general": "The crystal is relaxed in HSE06, with D3 dispersion if its ground state is in HSE06+D3 or has layers, chains or molecules, and strained slightly along each independent direction, in its magnetic order. Each cell's atoms are relaxed on a coarse k-mesh, and r²SCAN's change of stress on a fine one corrects for that, except in magnetic, correlated or nearly gapless insulators. The moduli are Hill's means at 0 K. The DFT code relaxes the crystal and each strained cell's atoms, and gives the stresses. Our own scripts combine them and fit the constants."}, "notes": ["The DFT code strained the relaxed crystal in HSE06. Its stresses are corrected for a coarse k-mesh by runs of r²SCAN."], "values": {"bulk_modulus_in_HSE06_in_GPa": 178, "shear_modulus_in_HSE06_in_GPa": 90, "Young's_modulus_in_HSE06_in_GPa": 230}, "structure": {"cell": {"a": 5.509, "b": 7.783, "c": 5.504}, "sites": [["La", "4c", 0.028, 0.25, 0.4932], ["Ga", "4a", 0, 0, 0], ["O", "4c", -0.0124, 0.25, 0.9284], ["O", "8d", 0.2208, 0.5386, 0.7215]], "relaxed_in": "HSE06", "starting_structure": "a measured one from the Crystallography Open Database"}, "notes_on_the_results": {"notes": ["Elastic constants in GPa (atoms relaxed under strains of about 1%, x along a and y in the plane of a and b): C₁₁ = 269, C₁₂ = 111, C₁₃ = 114, C₂₂ = 274, C₂₃ = 146, C₃₃ = 330, C₄₄ = 104, C₅₅ = 75.4, C₆₆ = 107.", "A polycrystal, by Hill's mean: bulk modulus 178 GPa, shear modulus 89.5 GPa, Young's modulus 230 GPa, Poisson's ratio 0.28.", "Held at the hybrid's lattice and not its own, and with its atoms relaxed, r²SCAN gives a bulk modulus of 181 GPa and a shear modulus of 89.4 GPa."]}, "run_times": {"this_calculation": ["r²SCAN relaxation in a fixed cell for the elastic constants, 7 runs (20 atoms, 72 k-points): from 23 s to 53 s (both of those: 5 steps) on 16 vCPUs, summing to 4.0 min.", "HSE06 relaxation in a fixed cell for the elastic constants, 6 runs (20 atoms, 18 k-points): from 79 s (4 steps) to 3.6 min (5 steps) on 16 vCPUs, summing to 15 min.", "r²SCAN single point for the elastic constants, 12 runs (20 atoms): from 8 s (18 k-points) to 24 s (72 k-points) on 4 vCPUs (AMD EPYC), summing to 3.3 min.", "Together these used 5.3 vCPU-hours."]}}